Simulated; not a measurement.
{"formula": "Cs2NaLaBr6", "space_group": "Fm-3m", "property": "large polarons", "method": {"name": "r²SCAN+rVV10, by Fröhlich's model and Feynman's solution of it, from the band masses, the Born charges and the vibrations at Γ, with the response to a field in r²SCAN", "program": "dft", "known_error": "In our tests on six simple semiconductors and halides, the electrons' coupling lay within 20% of the value that follows from measurements in five (listed by Devreese, arXiv:cond-mat/0004497) and was half of it in CuCl (whose measured phonon we took from memory), and holes, edges of d or f bands and compounds of Pb, Bi or Po weren't tested."}, "notes": ["Spin–orbit coupling is left out. Where an edge is made of the levels of Br, other than s levels, it can change that carrier's mass severalfold, and the other values change with the mass.", "Masses are in electron masses, at the polar phonons' energy from each band edge, and α is the Fröhlich coupling. The model leaves out short-range forces, which can trap a carrier whatever its α.", "The remaining notes are on the crystal's structure and ground state.", "The gap of a halide in r²SCAN+rVV10 is typically 25 to 35% too narrow, by our tests."], "caution": "Some of these results are doubtful; see the notes after them.", "values": {"electron_frohlich_coupling": null, "electron_polaron_binding_meV": null, "electron_polaron_mass_m_e": null, "hole_frohlich_coupling": null, "hole_polaron_binding_meV": null, "hole_polaron_mass_m_e": null, "mean_longitudinal_polar_phonon_meV": null}, "structure": {"cell": {"a": 11.466}, "sites": [["Cs", "8c", 0.25, 0.25, 0.25], ["Na", "4a", 0, 0, 0], ["La", "4b", 0.5, 0.5, 0.5], ["Br", "24e", 0.2471, 0, 0]], "relaxed_in": "r²SCAN+rVV10", "starting_structure": "a calculated one from the Materials Project"}, "ground_state": {"method": "r²SCAN+rVV10", "program": "dft", "energy_above_hull_meV_per_atom": 24, "magnetic_order": "none"}, "notes_on_the_results": {"notes": ["A vibration at Γ is imaginary, at 25i cm⁻¹, so the crystal would distort. That vibration's kinetic energy is 100% Br.", "ε∞ is 2.92. What follows is for the undistorted crystal, and leaves out any vibration that stays imaginary with the long wave's own field. By the others, 1/ε∞ − 1/ε₀, as a mean over directions, is 0.251. The longitudinal polar modes that screen most lie between 6 and 27 meV. One mean stands for them only roughly. Of all this, only ε∞ counts as a value.", "Electrons, at Γ: the conductivity mass is 41, and α uses ⟨√m⟩² = 43. Summed over the polar modes, α is 57.98, and with a mean phonon of 12 meV the length √(ħ/2mω) is 2.7 Å. The polaron is bound by 4340 meV, and its mass is 9500000. The polaron's binding and mass are unsure, since so strongly coupled a carrier may well trap itself and hop, which a large polaron's model doesn't describe. None of these numbers for the electrons counts as a value, since the crystal would distort.", "Holes, at Γ: the conductivity mass is 1.8, and α uses ⟨√m⟩² = 2.1, over 3 bands. Summed over the polar modes, α is 12.76, and with a mean phonon of 12 meV the length √(ħ/2mω) is 12.3 Å. The polaron is bound by 243 meV, and its mass is 1000. The bands' mixing, which is left out, would make the polaron heavier. By direction and band, the masses run from about 1.0 to 20 or more, so one mass stands for them only roughly. The polaron's binding and mass are unsure, since so strongly coupled a carrier may well trap itself and hop, which a large polaron's model doesn't describe. None of these numbers for the holes counts as a value, since the crystal would distort."]}, "run_times": {"this_property": ["r²SCAN+rVV10 finite-difference Γ-point phonons with their ground state (10 atoms, 3×3×3 k-mesh): 17 s on 16 vCPUs (AMD EPYC).", "r²SCAN DFPT permittivity and Born charges with their ground state (10 atoms, 3×3×3 k-mesh, further k-points of its own for the field's response): 17 s on 4 vCPUs (AMD EPYC).", "r²SCAN+rVV10 single point with band energies (10 atoms, 3×3×3 k-mesh, bands at 49 k-points): 8 s on 16 vCPUs (AMD EPYC).", "Together these used 7.8 vCPU-minutes."]}}